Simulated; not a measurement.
{"formula": "HgCd4S5", "space_group": "R3m", "property": "surface energy and band edges", "of": {"face": "(0 1 -1 2)", "terminations": ["Cd, with S at 0.35 Å, Cd at 0.71 Å, S at 1.07 Å, Cd at 1.42 Å, S at 1.78 Å and Cd at 2.14 Å beneath it as cut", "S, with Hg at 0.36 Å beneath it as cut"]}, "method": {"name": "r²SCAN+rVV10 on a slab", "program": "dft"}, "notes": ["The cut breaks 5.7 Cd–S (2.53 to 2.54 Å) and 2.8 Hg–S (2.55 Å) bonds per nm², for the two new faces together.", "The slab's two sides differ, so its energy and stress are their means, and any pair of numbers is in the order of the terminations.", "The slab is bare and stoichiometric. A learned potential (PET-OMat) chose its cut.", "The values leave out spin–orbit coupling.", "The remaining notes are on the crystal's structure and ground state.", "Without spin–orbit coupling, a narrow gap in r²SCAN+rVV10 of a compound of Sb, Te, Hg or Tl can be too wide as well as too narrow."], "caution": "Some of these results are doubtful; see the notes after them.", "values": {"mean_surface_energy_J_per_m2": null, "ionisation_energy_eV": null, "electron_affinity_eV": null}, "structure": {"cell": {"a": 4.144, "c": 50.699}, "sites": [["Hg", "3a", 0, 0, 0], ["Cd", "3a", 0, 0, 0.1997], ["Cd", "3a", 0, 0, 0.3999], ["Cd", "3a", 0, 0, 0.5995], ["Cd", "3a", 0, 0, 0.7999], ["S", "3a", 0, 0, 0.0503], ["S", "3a", 0, 0, 0.2497], ["S", "3a", 0, 0, 0.45], ["S", "3a", 0, 0, 0.6494], ["S", "3a", 0, 0, 0.8499]], "relaxed_in": "r²SCAN+rVV10", "starting_structure": "a calculated one from the Alexandria database", "slab": {"atoms": 50, "thickness_A": 17.8, "surface_cell": {"a": 4.14, "b": 17.07, "gamma": 90.0}}}, "ground_state": {"method": "r²SCAN+rVV10", "program": "dft", "energy_above_hull_meV_per_atom": 12, "magnetic_order": "none"}, "notes_on_the_results": {"notes": ["As cut, the slab seems to have an electric field inside, from a polar cut or from charge that passes between its sides, and it wasn't relaxed. Another termination of this face needn't have one. Such a field tilts a slab's levels, and makes its energy depend on its thickness. So its figures are unreliable, and none is given as a value."], "on_the_method": {"known_error": "None applies, since it gives no value."}}, "run_times": {"this_property": ["The learned potential PET-OMat, first guess at the structure, which DFT may not use (10 atoms): 9 s on 4 vCPUs (AMD EPYC).", "The learned potential PET-OMat, screening and relaxations of candidate slabs, 4 runs (at most 128 atoms): from 59 s (1 face) to 5.3 min (14 faces) on 16 vCPUs (AMD EPYC), summing to 11 min.", "r²SCAN+rVV10 relaxation in a fixed cell, 4 runs (cell with vacuum): from 54 s (50 atoms, 8 k-points, 5 steps) to 2.3 min (80 atoms, 6 k-points, 4 steps) on 16 vCPUs (AMD EPYC), summing to 6.0 min.", "r²SCAN+rVV10 single point, 4 runs: from 27 s (10 atoms, 136 k-points) to 3.1 min (50 atoms, 8 k-points, cell with vacuum) on 4 vCPUs, summing to 4.7 min.", "r²SCAN+rVV10 single point, 18 runs: from 17 s (10 atoms, 119 k-points) to 9.6 min (100 atoms, 28 k-points, cell with vacuum) on 16 vCPUs, summing to 37 min.", "r²SCAN+rVV10 single point (80 atoms, 7 k-points, cell with vacuum): 5 s on one H100 GPU.", "r²SCAN+rVV10 single point with band energies (80 atoms, 8 k-points, bands at 17 k-points, cell with vacuum): 9 s on one H100 GPU.", "r²SCAN+rVV10 single point with band energies (10 atoms, 100 k-points, bands at 1 k-point): 15 s on 4 vCPUs (Intel Xeon 6975P-C).", "r²SCAN+rVV10 single point with band energies (80 atoms, 7 k-points, bands at 15 k-points, cell with vacuum): 3.6 min on 16 vCPUs (AMD EPYC).", "HSE06 single point (10 atoms, 100 k-points): 22 s on 16 vCPUs (AMD EPYC).", "HSE06 single point, 2 runs (50 atoms, cell with vacuum): 13 min (3 k-points) and 52 min (4 k-points) on 16 vCPUs (AMD EPYC).", "Together these used 33 vCPU-hours and 14 s of an H100.", "These runs were for 6 cuts of its faces together."]}}